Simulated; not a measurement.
{"formula": "BaSbSe2F", "space_group": "P4/nmm", "property": "effective masses", "method": {"name": "r²SCAN+rVV10 without spin–orbit coupling or phonons, as the bare bands' conductivity masses, averaged over each edge's carriers at 300 K", "program": "Our DFT code and BoltzTraP2 26.3.1", "known_error": "In our tests against HSE06 with spin–orbit coupling, r²SCAN's mean masses were 8% off for the electrons of 12 semiconductors and 13% off for the holes of nine, which were mostly too light."}, "notes": ["A carrier's mass is the harmonic mean over directions.", "The distance to the next band is the least at one k-point, among the states within 0.1 eV of the edge.", "Spin–orbit coupling on its heavy atoms can change the masses markedly.", "Coordinates of k are in the reciprocal axes of the conventional cell.", "The remaining notes are on the crystal's structure and ground state.", "The ground state's two gaps alone don't show whether spin–orbit coupling has inverted the bands."], "caution": "Some of these results are doubtful; see the notes after them.", "values": {"electron_mass_mₑ": 0.1, "electron_masses_by_direction_mₑ": {"in the ab plane": 0.067, "along c": 12}, "electron_density_of_states_mass_mₑ": 0.78, "effective_density_of_conduction_states_at_300_K_per_cm3": 1.7e+19, "conduction_bottom_at": "near k = (0.48, 0, 0.01)", "distance_to_the_next_conduction_band_eV": 0.0, "hole_mass_mₑ": 0.078, "hole_masses_by_direction_mₑ": {"in the ab plane": 0.052, "along c": 12}, "hole_density_of_states_mass_mₑ": 0.59, "effective_density_of_valence_states_at_300_K_per_cm3": 1.1e+19, "valence_top_at": "near k = (0.48, 0, 0.01)", "distance_to_the_next_valence_band_eV": 0.07}, "structure": {"origin_choice": 2, "cell": {"a": 4.2, "c": 14.651}, "sites": [["Ba", "2c", 0.25, 0.25, 0.1075], ["Sb", "2c", 0.25, 0.25, 0.6253], ["Se", "2c", 0.25, 0.25, 0.3915], ["Se", "2c", 0.25, 0.25, 0.797], ["F", "2a", 0.75, 0.25, 0]], "relaxed_in": "r²SCAN+rVV10", "starting_structure": "a calculated one from the Open Quantum Materials Database"}, "ground_state": {"method": "r²SCAN+rVV10", "program": "our DFT code", "energy_above_hull_meV_per_atom": 53, "magnetic_order": "none"}, "repeats": [{"of": "a calculation of effective masses", "report": ["Carrier masses, on the structure that our DFT code relaxed, by BoltzTraP2 on VASP's bands in r²SCAN+rVV10 without spin–orbit coupling, whose gap is 0.16 eV. They are averaged over the carriers in all of a band edge's valleys at 300 K, with one relaxation time. Below, k is in the reciprocal axes of the conventional cell.", "Electrons, whose edge lies at a point near k = (0.48, 0, 0.01): 0.066 mₑ in the ab plane and 12.2 along c, with a harmonic mean of 0.099. Their density-of-states mass, with all bands and valleys, is 0.77 mₑ. At the edge's own wavevector, the next band lies 0.24 eV higher. Among the states within 0.1 eV of the edge, that vertical distance falls to zero.", "Holes, whose edge lies at a point near k = (0.48, 0, 0.01): 0.052 mₑ in the ab plane and 11.4 along c, with a harmonic mean of 0.078. Their density-of-states mass, with all bands and valleys, is 0.59 mₑ. At the edge's own wavevector, the next band lies 0.27 eV lower. Among the states within 0.1 eV of the edge, that vertical distance falls to about 0.06 eV.", "Each run chooses its own uniform k-mesh, which here has 196 points, so part of any difference from another run may be the mesh's."], "run_times": {"this_calculation": ["BoltzTraP2, band interpolation and Boltzmann transport (10 atoms, 6 bands, 578 irreducible k-points): 14 s on 4 vCPUs (AMD EPYC)."]}}], "notes_on_the_results": {"notes": ["Spin–orbit coupling may invert these bands, which would make these masses false.", "The remaining notes are on the crystal's structure and ground state.", "The crystal lies 53 meV per atom above another structure of this formula, a measured one (COD 1101163) in space group P-1.", "In r²SCAN+rVV10, a gap as narrow as this crystal's is often half the real one, or less."]}, "run_times": {"this_property": ["Our DFT code, r²SCAN+rVV10 single point with band energies, 2 runs (10 atoms, 128 k-points): 11 s (bands at 2 k-points) and 16 s (bands at 30 k-points) on 4 vCPUs (AMD EPYC).", "Our DFT code, r²SCAN+rVV10 single point with band energies, 5 runs (10 atoms, 128 k-points): from 12 s (bands at 244 k-points) to 17 s (bands at 320 k-points) on 16 vCPUs (AMD EPYC), summing to 76 s.", "BoltzTraP2, band interpolation and Boltzmann transport (10 atoms, 6 bands, 578 irreducible k-points): 13 s on 4 vCPUs (AMD EPYC).", "Together these used 23 vCPU-minutes."]}}